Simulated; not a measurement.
{"material": "amorphous SiO₂/largely crystalline HfO₂ with an oxide layer of 75% Ti and 25% Pm", "family": "dipole layers between amorphous silica and largely crystalline hafnia", "design": {"dopant": "Ti", "codopant": "Pm", "share": 25}, "added_cations_1e14_per_cm2": {"Pm": 1.81, "Ti": 5.44}, "method": "Learned potentials made this structure. NEP89 quenched the two films, and PET-MAD relaxed them, and then, with every mass set to 25 u, melted the middle of the stack at 5000 K, held it at 3200 K for 4.5 ps, cooled it to 1400 K in 9 ps and then to 100 K, and relaxed it. r²SCAN in our DFT code at 500 eV (PAW, Γ point, dipole correction) then relaxed it for up to 12 steps, towards 0.12 eV/Å. Atoms tagged 0 stayed where the potentials put them, and those tagged 2 moved as one body. The undoped stacks' and crystalline oxides' values were calculated beforehand in our DFT code, with the same PAW files. A threshold shift is the vacuum step of a blank, which is the same stack with a layer of HfO₂, less this stack's. The learned potential is poor for open 4f shells, so it melted La in place of Pm, and only the DFT relaxation tells the two apart. There Pm is trivalent, with its 4f electrons held in the core, so their levels are left out of the gap.", "check_against_measurements": "This method missed its check: for six elements, differences between mean shifts were 0.32 V off, where 0.25 was allowed and predicting no change gives 0.44. That supports a large change's direction, and not its size. The other quantities are unchecked. No measured shift was compared for Pm. Measured with Ti alone, in other stacks: about +0.25 V for 1 nm of its oxide (Maeng et al., Applied Physics Letters 96, 082905, 2010).", "limits": "There is no silicon channel, gate metal or fixed charge, and the layer was put at the interface by hand. The potentials have no explicit long-range electrostatics. PET-MAD's energies favour large dipoles more than r²SCAN's do, so it probably exaggerates differences between layers. The slab's free faces can set its gap. The melt's height is fixed by an assumed volume for each oxide, which the added thickness mostly repeats.", "note": "This is one small glass. Its step scatters from glass to glass by 0.6 to 1.2 V, depending on the layer, so only the mean of many is a prediction. A state's shares are as our DFT code divides it among the atoms, and another division would give other shares.", "caution": "Some of these results are doubtful; see the notes after them.", "zero_of_the_shifts": "The blank only adds HfO₂ to HfO₂, which should shift nothing, yet its vacuum step lies 0.26 ± 0.05 V from that of the stack with no layer, for an unknown cause. So the zero of these shifts is unsure by about that much, and those from the blank were mostly more negative than the measured ones. This layer's mean shift is negative from the blank and positive from the stack with no layer, so the calculation doesn't show which way it moves a threshold.", "threshold_shift_of_all_cells_V": {"mean": -0.133, "standard_error": 0.073, "cells": 127, "mean_from_the_stack_with_no_layer": 0.135}, "r2SCAN": {"vacuum_step_hafnia_less_silica_eV": -2.12, "slab_gap_eV": 3.463, "highest_filled_state_shares": {"O": 0.95, "Si": 0.03, "Hf": 0.0, "Ti": 0.0, "Pm": 0.01}, "lowest_empty_state_shares": {"O": 0.21, "Si": 0.0, "Hf": 0.05, "Ti": 0.73, "Pm": 0.0}, "threshold_shift_V": 0.659, "largest_force_left_eV_per_angstrom": 0.084, "dopants": {"Pm": {"effective_coordination_number": 5.11, "oxygen_bond_angstrom": 2.349, "share_of_its_oxygens_on_Si": 0.5, "share_of_its_oxygens_on_Hf": 0.2}, "Ti": {"effective_coordination_number": 3.91, "oxygen_bond_angstrom": 1.842, "share_of_its_oxygens_on_Si": 0.19, "share_of_its_oxygens_on_Hf": 0.52}}, "Si_O_Si_bridges": 44, "oxygens_on_one_Si": 8, "O_O_bonds": 0}, "structure_from_the_learned_potentials": {"cell_angstrom": [10.5, 10.5, 29.0], "elements": "O Si O O O O O O O O O O O Si Si Si O O Si Si O O O O Si Si O Si Si O Si O Si O O O O Si O Si Si O O O Si O O O O O Si O O O O O O O Si O Si O Si O O Si Si Si Si O O O Hf O O Hf Hf O O O O O O O O O O O O Hf O O O Hf O Hf O O O O O O Hf O Hf O O Hf Hf Hf O O Hf O O O Hf Hf O O O O Hf O Hf Hf O Hf O Hf O Hf O O Hf Hf O O O Hf O O O Hf O Ti O O O Ti O Ti Ti O O O Pm O O Ti O O Ti Pm O O O", "tags": "01100111000100001100110111110001100100111000001010010110000111100011001111121122222111212221111211212221112211212222112211212122112221122211121211111111111111111111111", "positions_angstrom": [[9.02, 7.674, 6.216], [8.053, 8.043, 12.35], [3.14, 7.676, 11.052], [6.569, 7.898, 8.826], [5.704, 0.952, 7.868], [2.0, 9.662, 12.447], [7.506, 6.515, 12.393], [2.482, 1.585, 10.088], [7.184, 9.766, 6.279], [5.627, 4.313, 5.65], [6.888, 3.154, 7.535], [1.63, 3.994, 11.023], [9.786, 10.264, 6.176], [10.114, 6.482, 6.554], [3.222, 9.884, 6.497], [6.782, 3.162, 5.907], [10.445, 10.39, 13.989], [3.796, 8.265, 13.59], [4.653, 4.762, 6.916], [9.652, 3.538, 6.191], [5.705, 6.045, 10.579], [1.719, 9.368, 9.78], [3.261, 10.345, 8.049], [6.028, 2.67, 9.906], [6.175, 5.616, 12.091], [1.941, 7.738, 9.937], [1.047, 1.628, 12.314], [1.351, 0.365, 13.3], [9.175, 4.836, 8.813], [6.327, 1.685, 5.416], [5.993, 0.391, 6.344], [6.822, 10.133, 10.157], [9.561, 9.177, 14.805], [0.166, 2.249, 6.05], [3.303, 5.57, 6.492], [0.026, 5.372, 12.648], [5.41, 5.811, 7.882], [2.508, 6.942, 6.909], [6.003, 1.282, 12.13], [6.756, 2.585, 11.379], [7.69, 8.9, 9.514], [2.224, 7.022, 8.501], [3.272, 8.268, 6.416], [9.987, 6.098, 8.146], [8.67, 9.215, 6.707], [1.891, 0.118, 5.875], [8.508, 8.264, 10.782], [4.352, 3.371, 7.753], [8.25, 2.288, 11.804], [10.084, 5.055, 5.744], [0.534, 0.724, 6.579], [9.793, 4.546, 10.248], [1.067, 7.062, 6.197], [8.45, 5.6, 15.122], [6.303, 3.976, 12.172], [8.748, 9.251, 8.328], [8.274, 3.358, 5.335], [9.363, 3.619, 7.774], [5.638, 2.512, 8.341], [3.456, 2.651, 12.307], [6.069, 10.23, 11.606], [4.527, 9.792, 11.558], [0.501, 5.178, 11.125], [4.597, 10.316, 5.776], [0.81, 0.624, 8.208], [6.348, 6.304, 9.082], [2.142, 2.507, 11.435], [3.36, 8.84, 12.149], [2.168, 0.381, 9.098], [7.698, 5.417, 9.077], [6.915, 9.226, 12.586], [0.872, 6.678, 10.587], [0.109, 7.891, 17.962], [0.644, 1.511, 16.395], [5.594, 8.622, 18.062], [2.006, 0.88, 23.232], [1.919, 10.384, 19.616], [9.023, 3.859, 17.92], [3.756, 7.279, 23.664], [3.755, 10.086, 23.605], [7.254, 10.088, 23.612], [7.257, 2.029, 23.663], [3.756, 4.836, 23.61], [2.172, 4.119, 17.888], [7.344, 3.711, 19.922], [6.492, 5.818, 17.533], [8.996, 4.883, 21.656], [3.619, 9.007, 19.828], [9.005, 7.604, 21.849], [9.005, 0.882, 23.235], [5.504, 10.131, 21.651], [6.061, 0.692, 17.647], [10.398, 8.401, 15.955], [5.565, 10.242, 19.49], [0.281, 8.999, 19.891], [2.006, 6.131, 23.237], [8.84, 8.969, 18.12], [3.572, 1.924, 16.486], [8.995, 10.132, 21.65], [7.183, 0.999, 19.849], [7.254, 4.838, 23.618], [5.505, 4.882, 21.655], [5.507, 0.881, 23.236], [3.687, 3.901, 20.041], [5.602, 5.059, 19.488], [4.004, 1.04, 19.644], [3.756, 2.027, 23.662], [0.257, 3.467, 22.137], [0.114, 2.348, 18.206], [2.065, 5.358, 19.522], [2.003, 4.878, 21.654], [8.936, 1.262, 17.99], [3.758, 8.716, 22.134], [2.007, 2.352, 21.845], [5.506, 7.604, 21.851], [2.003, 10.127, 21.649], [3.54, 8.107, 17.847], [9.133, 5.138, 19.571], [0.254, 10.086, 23.602], [0.257, 7.279, 23.662], [7.225, 8.951, 20.038], [1.983, 1.463, 18.365], [0.256, 8.716, 22.132], [9.006, 6.426, 17.822], [7.256, 3.472, 22.139], [8.924, 10.387, 19.57], [7.257, 7.28, 23.665], [3.757, 3.468, 22.136], [0.295, 3.776, 19.892], [7.24, 2.363, 18.232], [0.258, 2.027, 23.661], [9.005, 6.133, 23.24], [5.508, 2.354, 21.85], [7.297, 6.282, 19.906], [7.336, 7.597, 18.405], [5.507, 6.132, 23.24], [9.006, 2.356, 21.848], [0.255, 4.837, 23.608], [5.461, 3.472, 18.211], [3.68, 2.599, 18.408], [8.31, 10.057, 15.304], [2.006, 7.601, 21.847], [3.994, 6.303, 19.152], [7.256, 8.721, 22.136], [1.89, 6.762, 17.86], [10.048, 4.968, 14.346], [0.259, 6.349, 19.671], [0.125, 1.029, 19.805], [6.034, 8.299, 15.338], [4.803, 7.234, 14.634], [0.909, 5.428, 15.496], [2.246, 0.682, 16.358], [7.868, 4.887, 16.621], [3.738, 6.886, 16.145], [1.79, 9.384, 17.8], [9.788, 3.269, 14.5], [8.336, 1.589, 14.141], [5.231, 5.935, 13.377], [5.841, 0.762, 14.87], [2.476, 5.348, 16.328], [3.524, 4.385, 15.371], [3.889, 9.743, 16.498], [5.701, 10.05, 16.101], [4.415, 2.582, 14.252], [9.159, 8.202, 13.517], [7.242, 3.213, 16.224], [2.419, 0.754, 14.474]]}, "structure_after_r2SCAN": {"cell_angstrom": [10.5, 10.5, 29.0], "elements": "O Si O O O O O O O O O O O Si Si Si O O Si Si O O O O Si Si O Si Si O Si O Si O O O O Si O Si Si O O O Si O O O O O Si O O O O O O O Si O Si O Si O O Si Si Si Si O O O Hf O O Hf Hf O O O O O O O O O O O O Hf O O O Hf O Hf O O O O O O Hf O Hf O O Hf Hf Hf O O Hf O O O Hf Hf O O O O Hf O Hf Hf O Hf O Hf O Hf O O Hf Hf O O O Hf O O O Hf O Ti O O O Ti O Ti Ti O O O Pm O O Ti O O Ti Pm O O O", "tags": "01100111000100001100110111110001100100111000001010010110000111100011001111121122222111212221111211212221112211212222112211212122112221122211121211111111111111111111111", "positions_angstrom": [[9.02, 7.674, 6.216], [7.988, 8.082, 12.276], [3.062, 7.664, 11.081], [6.569, 7.898, 8.826], [5.704, 0.952, 7.868], [1.932, 9.731, 12.352], [7.546, 6.513, 12.338], [2.538, 1.622, 10.01], [7.184, 9.766, 6.279], [5.627, 4.313, 5.65], [6.888, 3.154, 7.535], [1.696, 4.075, 10.76], [9.786, 10.264, 6.176], [10.114, 6.482, 6.554], [3.222, 9.884, 6.497], [6.782, 3.162, 5.907], [10.436, 10.615, 13.861], [3.887, 8.544, 13.501], [4.653, 4.762, 6.916], [9.652, 3.538, 6.191], [5.685, 6.041, 10.555], [1.715, 9.383, 9.771], [3.261, 10.345, 8.049], [6.064, 2.72, 9.898], [6.183, 5.646, 12.052], [1.914, 7.756, 9.913], [1.099, 1.78, 12.188], [1.373, 0.507, 13.157], [9.175, 4.836, 8.813], [6.327, 1.685, 5.416], [5.993, 0.391, 6.344], [6.829, 10.186, 10.079], [9.59, 9.359, 14.649], [0.166, 2.249, 6.05], [3.303, 5.57, 6.492], [0.225, 5.343, 12.564], [5.41, 5.811, 7.882], [2.508, 6.942, 6.909], [5.879, 1.277, 12.01], [6.692, 2.598, 11.406], [7.676, 8.92, 9.483], [2.224, 7.022, 8.501], [3.272, 8.268, 6.416], [9.987, 6.098, 8.146], [8.67, 9.215, 6.707], [1.891, 0.118, 5.875], [8.499, 8.304, 10.745], [4.352, 3.371, 7.753], [8.159, 2.316, 11.957], [10.084, 5.055, 5.744], [0.534, 0.724, 6.579], [9.768, 4.545, 10.26], [1.067, 7.062, 6.197], [8.661, 5.786, 14.893], [6.242, 4.0, 12.208], [8.748, 9.251, 8.328], [8.274, 3.358, 5.335], [9.363, 3.619, 7.774], [5.638, 2.512, 8.341], [3.51, 2.822, 12.134], [5.974, 10.238, 11.462], [4.422, 9.846, 11.294], [0.546, 5.206, 11.001], [4.597, 10.316, 5.776], [0.81, 0.624, 8.208], [6.348, 6.304, 9.082], [2.206, 2.624, 11.28], [3.312, 8.934, 12.046], [2.168, 0.381, 9.098], [7.698, 5.417, 9.077], [6.72, 9.141, 12.437], [0.789, 6.735, 10.508], [0.369, 8.01, 17.67], [0.888, 1.529, 16.203], [5.878, 8.714, 17.849], [2.288, 1.025, 22.945], [2.196, 10.53, 19.334], [9.263, 3.982, 17.669], [4.037, 7.424, 23.377], [4.037, 10.231, 23.318], [7.536, 10.233, 23.325], [7.539, 2.174, 23.376], [4.037, 4.982, 23.323], [2.457, 4.288, 17.615], [7.609, 3.847, 19.663], [6.763, 5.92, 17.295], [9.277, 5.028, 21.369], [3.889, 9.156, 19.55], [9.286, 7.749, 21.562], [9.286, 1.027, 22.948], [5.786, 10.276, 21.364], [6.375, 0.797, 17.388], [10.538, 8.586, 15.706], [5.842, 10.368, 19.211], [0.588, 9.136, 19.591], [2.288, 6.276, 22.95], [9.114, 9.093, 17.876], [3.813, 1.988, 16.233], [9.276, 10.277, 21.364], [7.45, 1.142, 19.6], [7.535, 4.984, 23.331], [5.786, 5.028, 21.368], [5.788, 1.026, 22.949], [3.962, 4.038, 19.76], [5.874, 5.194, 19.208], [4.301, 1.178, 19.329], [4.037, 2.172, 23.375], [0.538, 3.612, 21.85], [0.358, 2.477, 17.948], [2.35, 5.526, 19.254], [2.285, 5.024, 21.367], [9.182, 1.396, 17.719], [4.039, 8.862, 21.847], [2.288, 2.497, 21.558], [5.788, 7.749, 21.564], [2.285, 10.272, 21.362], [3.846, 8.261, 17.57], [9.41, 5.279, 19.295], [0.535, 10.231, 23.315], [0.538, 7.424, 23.375], [7.515, 9.093, 19.766], [2.24, 1.652, 18.157], [0.538, 8.861, 21.846], [9.288, 6.555, 17.548], [7.537, 3.617, 21.852], [9.186, 10.526, 19.29], [7.539, 7.425, 23.378], [4.038, 3.613, 21.849], [0.566, 3.912, 19.613], [7.496, 2.493, 18.001], [0.539, 2.172, 23.374], [9.286, 6.278, 22.953], [5.79, 2.499, 21.564], [7.574, 6.423, 19.646], [7.616, 7.724, 18.144], [5.788, 6.277, 22.954], [9.288, 2.501, 21.562], [0.536, 4.982, 23.321], [5.732, 3.596, 17.93], [3.936, 2.748, 18.124], [8.34, 10.211, 15.238], [2.287, 7.746, 21.56], [4.282, 6.444, 18.905], [7.537, 8.866, 21.85], [2.18, 6.957, 17.646], [10.298, 5.103, 14.276], [0.524, 6.481, 19.408], [0.379, 1.159, 19.534], [6.347, 8.392, 15.126], [4.988, 7.487, 14.436], [1.123, 5.74, 15.374], [2.488, 0.729, 16.155], [8.109, 4.994, 16.359], [4.041, 6.946, 15.947], [2.093, 9.576, 17.477], [10.05, 3.43, 14.62], [8.517, 1.828, 14.168], [5.226, 6.098, 13.271], [6.13, 1.02, 14.644], [2.745, 5.475, 16.062], [3.614, 4.413, 15.046], [4.273, 9.827, 16.21], [6.13, 10.21, 15.795], [4.463, 2.565, 14.031], [9.101, 8.395, 13.404], [7.516, 3.3, 15.952], [2.55, 0.847, 14.255]]}, "notes_on_the_results": {"known_limit": "Where our DFT code holds a lanthanide's 4f shell in the core, it uses pslibrary's PAW files with an added f projector. That projector was set by agreement with VASP, so a repeat in VASP isn't wholly independent. "}, "run_times": ["melt and quench of 2 cells with the learned potential PET-MAD, 64 runs (167 atoms): 2,032 to 8,424 s each on 4 vCPUs (AMD EPYC, Intel Xeon).", "r²SCAN relaxation in our DFT code, 128 runs (167 atoms): 123 to 1,285 s each on 16 vCPUs (AMD EPYC, Intel Xeon).", "HSE06 single point in our DFT code, 4 runs (167 atoms): 502 to 1,219 s each on 16 vCPUs (AMD EPYC, Intel Xeon)."]}